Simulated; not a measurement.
{"formula": "In3AlO6", "space_group": "R-3", "property": "point defect", "of": {"defect": "Si on Al's site", "site": ["Al", "3a", 0, 0, 0]}, "method": {"name": "HSE06 supercell at one k-point, with the atoms held where r²SCAN left them after a search in PBEsol, and corrected for its size", "program": "VASP 6.6.1, with our DFT code for the band gap and the permittivities, and pydefect 0.10.1 for the correction"}, "notes": ["Charges from +1 to −1 were calculated, in a supercell of 80 atoms whose images lie 10.5 Å apart. There, at one mean-value k-point, away from Γ, VASP relaxed eleven defect structures with PBEsol, and then, with r²SCAN, the best at each charge that the defect held. A relaxation stops, often at its first step in the second functional, once it is predicted to gain under 4 meV more in the first or 8 meV in the second, and that gain is counted. One that runs out of steps may have up to 50 meV left. The size correction (after Kumagai and Oba) uses a static permittivity of 10.0 to 11.1 by axis. Of two sites it is on the one that is lowest at a charge of +1, by 0.07 eV in PBEsol. Its other charges were started only there, and on another site its levels may differ.", "Only the nearest neighbours are listed, so longer bonds may be left out.", "The remaining notes are on the crystal's structure and ground state.", "The gap of an oxide of Zn, Cd, In or tetravalent Sn in r²SCAN is often half the real one."], "caution": "Some of these results are doubtful; see the notes after them.", "values": {"host_band_gap_eV": 3.34, "stable_charges": [1, 0], "further_charges_may_be_stable": true, "transition_levels": [{"charges": "+1/0", "above_valence_band_eV": 3.31, "below_conduction_band_eV": 0.03, "kind": "shallow donor"}]}, "structure": {"cell": {"a": 8.851, "c": 10.459}, "sites": [["In", "18f", 0.0422, 0.267, 0.2066], ["Al", "3a", 0, 0, 0], ["Al", "3b", 0, 0, 0.5], ["O", "18f", 0.0246, 0.1979, 0.4031], ["O", "18f", 0.0265, 0.1829, 0.8877]], "relaxed_in": "r²SCAN", "starting_structure": "a calculated one from the Alexandria database"}, "ground_state": {"method": "r²SCAN", "program": "our DFT code", "energy_above_hull_meV_per_atom": 25, "magnetic_order": "none"}, "notes_on_the_results": {"notes": ["VASP then ran HSE06 on two of the defect's structures and on the perfect cell, with the atoms held. Those are the states that were stable in r²SCAN or might become so, and the hybrid hasn't tested any other charge. The valence-band top is the perfect cell's highest level, moved by r²SCAN's step from its k-point to the true top, and the gap of 3.3 eV is HSE06's by our DFT code.", "As the Fermi level rises through the gap, the defect's charge goes from +1 to 0. (+1/0) is shallow: no deeper state of its electron was found, and a hydrogen-like model with a calculated band mass of 0.25 free-electron masses binds it by roughly 0.03 eV. No negative state was found to be stable in the gap.", "Counting from the valence-band top, the study from r²SCAN's energies, in the same gap, has (+1/0) shallow, about 0.03 eV from the conduction-band bottom by a hydrogen-like model.", "At a charge of +1, it has 6 O at 1.82 Å, where Al had 6 O at 1.92 Å.", "In HSE06 some of the charge is in a band at a charge of 0, so that state is left out.", "At a charge of −1 the extra electrons spread widely from each of the search's usual starting structures that settled in PBEsol, whose conduction band lies too low. So four distorted starting structures were relaxed again at a k-point where that band lies 1.26 eV higher. None gave a settled structure with those electrons localised in the gap. A DX centre isn't ruled out.", "These further numbers aren't settled. A state at a charge of 0 isn't counted, since some of the charge is in a band. If it is counted, then by HSE06's own states, at +1 and 0, (+1/0) lies 0.45 eV inside the conduction band. The energy of so spread an electron depends on the cell. At its one k-point, the perfect crystal's lowest empty level lies 0.82 eV above the conduction-band bottom, and the electron gains up to 0.14 eV by exchange with itself.", "A shallow level's depth isn't the hybrid's own, since the model takes its mass and permittivity from the study in r²SCAN. HSE06 often makes so wide a gap too narrow, by a few tenths of an eV or, in the widest, by over 2 eV, so levels may lie further from one edge or both than is given, and one just inside the true gap may be missed."], "on_the_method": {"known_error": "Twenty donors' levels were 0.13 eV from measured ones on average, but the eight deeper than 0.1 eV were 0.3 off and the worst 1.2."}}, "run_times": {"this_property": ["Our DFT code, r²SCAN single point (20 atoms, 54 k-points): 8 s on 4 vCPUs (AMD EPYC).", "Our DFT code, HSE06 single point with band energies (20 atoms, 54 k-points, bands at 2 k-points): 81 s on 16 vCPUs (AMD EPYC).", "Our DFT code, r²SCAN single point with band energies (20 atoms, 81 k-points, bands at 4 k-points): 9 s on 4 vCPUs (AMD EPYC).", "Our DFT code, r²SCAN DFPT Γ-point phonons, permittivity and Born charges with their ground state (20 atoms, 81 k-points, further k-points of its own for the field's response): 68 s on 16 vCPUs (AMD EPYC).", "pydefect, finite-size charge corrections, 11 runs: 2 to 3 s each on 4 vCPUs, summing to 23 s.", "Its runs, timed or not, include those on the perfect crystal, and the semilocal search for the defect's structures."]}}